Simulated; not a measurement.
{"material": "amorphous Dy₀.₆Al₀.₄O₁.₅ on monolayer WS₂", "family": "amorphous insulators on monolayer channels", "design": {"channel": "WS2", "host": "Dy", "guest": "Al", "share": 0.4, "nitrogen": 0}, "what": "one periodic stack of amorphous Dy₀.₆Al₀.₄O₁.₅ and monolayer WS₂, with two interfaces", "formula": "Al19Dy29W12H8O76S24", "method": "A stack is periodic, with one perfect trigonal prismatic sheet of 12 formula units between the two faces of a film of the insulator. The film was melted and quenched alone by the learned potential PET-MAD, with every mass set to 25 u, and four hydrogens on each face, which extra anions balance (two H₂O in an oxide). Restraints kept it within 21 Å, the anions apart, and each hydrogen on an anion near its face. That potential, with D3's dispersion, laid the sheet on the film and set the stack's height. Then r²SCAN+rVV10 relaxed its atoms for up to about eight steps at Γ, and r²SCAN at one other k-point lined up the sheet and the film's middle by the potentials at their atoms. The insulator's edges are medians over 6 cells of the glass alone, which PET-MAD quenched and r²SCAN relaxed. They are from PBE0 with 1/ε∞ of exact exchange, in one snapshot of PET-MAD's zero-point and 300 K vibrations. The sheet is cut from the 2H crystal, as r²SCAN+rVV10 relaxes that. Its edges are the free sheet's in HSE06, each moved as spin–orbit coupling moves r²SCAN's. The code is our DFT code, but for the crystal, the spin–orbit shifts and the glass's ε∞, which are VASP's.", "check_against_measurements": {"summary": "This method failed its check, against 20 barriers for holes by photoemission on MoS₂ and WS₂ of one or more layers. A change of insulator was 1.31 eV off (root mean square), where 0.5 was allowed and predicting no change gives 1.28. The values were 1.0 eV off, and the worst, one each of TiO₂ and ZnO, 2.5 eV. Three changes of channel on silica were 0.95 eV off, against 0.57. Six conduction edges by internal photoemission were from 0.4 eV too low to 1.4 eV too high. These figures are from before hydrogen was tethered to the anions in the melt. The channel's gap, which the barrier for electrons subtracts, is unchecked, as are the density, the permittivity and the bonds.", "properties": {}}, "known_limit": "Where our DFT code holds a lanthanide's 4f shell in the core, it uses pslibrary's PAW files with an added f projector. That projector was set by agreement with VASP, so a repeat in VASP isn't wholly independent.", "caveats": ["The barriers rest on the dipoles of the film's faces, which the potential and the assumed amount of hydrogen set, and the standard errors leave that out. The potential feels no long-range field, and nothing keeps a film unpolarised. So a stack's barriers are for the film's middle, between faces whose own can differ by 2 eV. An insulator that is grown on a sheet may meet it quite differently, and its screening of the sheet's gap isn't included.", "A stack has a gap if r²SCAN gives it over 0.3 eV at its one k-point. The others are averaged in, and the mean is unsound if they are the majority.", "The learned potential treated Dy as Y. DFT has Dy with its 4f shell in the core, so the edges leave out any 4f levels.", "By our own rule, a cell is partly crystallised if its cations' strongest Bragg peak is over half a perfect crystal's. Glassy ones have 0.15 to 0.4 of it, and some lie between.", "The hybrid's gaps of these glasses can miss those of real films by about 2 eV either way. Silica's is 9.9 eV against a measured 8.9 (Afanas'ev and Stesmans, 2000).", "The quick quench leaves defects in some films, such as molecules of water, or silicon with under four anions."], "this_stack": {"electron_barrier_ev": 3.559, "hole_barrier_ev": 0.613, "r2scan_gap_at_one_k_point_ev": 1.423}, "mean_of_all_stacks": {"electron_barrier_ev": 2.93, "hole_barrier_ev": 1.237, "percent_with_a_gap": 100.0}, "partly_crystallised": false, "strongest_bragg_peak_of_the_cations": 0.188, "closest_pair_across_without_hydrogen": {"atoms": "S–O", "angstrom": 2.71}, "hydrogens_on_no_anion": 0, "oxygens_with_two_or_more_hydrogens": 0, "quench_ps": 14.1, "structure_from_learned_potential": {"lattice_angstrom": [[10.97, 0.0, 0.0], [-5.485, 9.5, 0.0], [0.0, 0.0, 24.541]], "sites_fractional": [["W", 0.1865, 0.6706, 0.0538], ["S", 0.8537, 0.3383, 0.9902], ["S", 0.8511, 0.3356, 0.1182], ["W", 0.35, 0.0019, 0.0538], ["S", 0.018, 0.6697, 0.9908], ["S", 0.021, 0.6693, 0.1178], ["W", 0.1847, 0.1696, 0.0548], ["S", 0.8514, 0.836, 0.9917], ["S", 0.8528, 0.8371, 0.1171], ["W", 0.3522, 0.5027, 0.0529], ["S", 0.0182, 0.1698, 0.9911], ["S", 0.018, 0.1713, 0.1189], ["W", 0.5188, 0.8377, 0.0536], ["S", 0.1848, 0.504, 0.9902], ["S", 0.1885, 0.5046, 0.1166], ["W", 0.5175, 0.3363, 0.0545], ["S", 0.1826, 0.002, 0.9911], ["S", 0.1856, 0.0034, 0.1183], ["W", 0.6843, 0.6688, 0.0554], ["S", 0.3509, 0.3345, 0.9899], ["S", 0.352, 0.3381, 0.1177], ["W", 0.8514, 0.0045, 0.0548], ["S", 0.5206, 0.6704, 0.9902], ["S", 0.5155, 0.6695, 0.1169], ["W", 0.6859, 0.1709, 0.0529], ["S", 0.3516, 0.8367, 0.9899], ["S", 0.3529, 0.8367, 0.1178], ["W", 0.8524, 0.5024, 0.0549], ["S", 0.5169, 0.1698, 0.9902], ["S", 0.5176, 0.1688, 0.1165], ["W", 0.0194, 0.8362, 0.0548], ["S", 0.6857, 0.5031, 0.992], ["S", 0.6844, 0.5009, 0.1183], ["W", 0.0189, 0.3374, 0.0544], ["S", 0.6864, 0.0034, 0.9899], ["S", 0.6838, 0.0057, 0.1167], ["O", 0.787, 0.1118, 0.2726], ["O", 0.0291, 0.3955, 0.7746], ["O", 0.9258, 0.417, 0.4145], ["O", 0.7615, 0.2609, 0.4975], ["Dy", 0.0301, 0.0718, 0.4763], ["Al", 0.5898, 0.6769, 0.3606], ["O", 0.3931, 0.3836, 0.8404], ["O", 0.2502, 0.1354, 0.4899], ["Al", 0.8524, 0.6483, 0.8332], ["O", 0.2428, 0.5561, 0.423], ["Al", 0.9869, 0.4555, 0.3477], ["Dy", 0.365, 0.3783, 0.5065], ["Al", 0.0338, 0.2341, 0.7843], ["Dy", 0.4427, 0.2365, 0.8783], ["Dy", 0.0465, 0.2764, 0.2488], ["O", 0.7372, 0.1114, 0.3895], ["Dy", 0.4336, 0.81, 0.7566], ["O", 0.0231, 0.3365, 0.5643], ["Dy", 0.9025, 0.4963, 0.7451], ["O", 0.29, 0.5255, 0.544], ["O", 0.5983, 0.4137, 0.4829], ["O", 0.0429, 0.7085, 0.7147], ["Dy", 0.3591, 0.0726, 0.4365], ["O", 0.1649, 0.2828, 0.7332], ["Dy", 0.2213, 0.3646, 0.382], ["Dy", 0.2046, 0.0736, 0.3073], ["O", 0.534, 0.7762, 0.3955], ["O", 0.1422, 0.9462, 0.6557], ["O", 0.0614, 0.6292, 0.5465], ["O", 0.4996, 0.4949, 0.581], ["Al", 0.1697, 0.4497, 0.7147], ["O", 0.8652, 0.1199, 0.7552], ["O", 0.5944, 0.766, 0.7947], ["Dy", 0.5153, 0.7198, 0.2471], ["O", 0.9351, 0.8325, 0.8408], ["O", 0.13, 0.2986, 0.4637], ["Dy", 0.0582, 0.6345, 0.2526], ["Dy", 0.2436, 0.0641, 0.5753], ["O", 0.967, 0.5804, 0.8321], ["O", 0.3109, 0.7969, 0.8319], ["O", 0.8473, 0.941, 0.4242], ["Dy", 0.8776, 0.3588, 0.6085], ["O", 0.5372, 0.3644, 0.3134], ["O", 0.5872, 0.2051, 0.2408], ["Dy", 0.5746, 0.4196, 0.6429], ["O", 0.6871, 0.5726, 0.8682], ["O", 0.185, 0.8287, 0.448], ["O", 0.7953, 0.1372, 0.6352], ["O", 0.1141, 0.4828, 0.2251], ["O", 0.6879, 0.8614, 0.2048], ["O", 0.5866, 0.2386, 0.8243], ["O", 0.2901, 0.582, 0.7617], ["O", 0.363, 0.0296, 0.3493], ["O", 0.8697, 0.8517, 0.7162], ["Al", 0.0975, 0.998, 0.8337], ["Al", 0.56, 0.2222, 0.7552], ["Dy", 0.8134, 0.9158, 0.7917], ["O", 0.0309, 0.479, 0.673], ["O", 0.3882, 0.3245, 0.4106], ["O", 0.4208, 0.0569, 0.7334], ["Dy", 0.5428, 0.5406, 0.7804], ["Dy", 0.5878, 0.108, 0.3224], ["Al", 0.7013, 0.5929, 0.4628], ["Dy", 0.3145, 0.7588, 0.3916], ["Al", 0.0547, 0.7534, 0.499], ["O", 0.5379, 0.5261, 0.2296], ["O", 0.7977, 0.6389, 0.6334], ["O", 0.9999, 0.0339, 0.2708], ["Al", 0.4301, 0.4241, 0.2826], ["Al", 0.5562, 0.3817, 0.3861], ["O", 0.7051, 0.8266, 0.6222], ["O", 0.8716, 0.6614, 0.4844], ["O", 0.0266, 0.3152, 0.3334], ["O", 0.563, 0.6082, 0.6903], ["O", 0.2509, 0.0531, 0.8695], ["O", 0.2624, 0.4731, 0.6521], ["O", 0.6866, 0.3538, 0.588], ["O", 0.3495, 0.7761, 0.6669], ["O", 0.0439, 0.8917, 0.5351], ["O", 0.4739, 0.1327, 0.5232], ["O", 0.3113, 0.8985, 0.5778], ["Dy", 0.6989, 0.4442, 0.2473], ["Dy", 0.8836, 0.0486, 0.349], ["Al", 0.0375, 0.8631, 0.7139], ["O", 0.6115, 0.2571, 0.3977], ["O", 0.2554, 0.2894, 0.2785], ["O", 0.4963, 0.337, 0.7326], ["O", 0.4299, 0.5543, 0.3252], ["Al", 0.7428, 0.9899, 0.5921], ["Dy", 0.6569, 0.8978, 0.4645], ["O", 0.1274, 0.6302, 0.3348], ["Dy", 0.4514, 0.6504, 0.6138], ["Al", 0.4472, 0.9594, 0.5295], ["O", 0.7035, 0.7836, 0.3078], ["O", 0.4484, 0.8661, 0.2916], ["Dy", 0.143, 0.7194, 0.6336], ["Al", 0.7657, 0.2621, 0.4267], ["O", 0.8399, 0.9878, 0.536], ["Dy", 0.2794, 0.1601, 0.7102], ["O", 0.6533, 0.5721, 0.3929], ["Dy", 0.8207, 0.766, 0.5572], ["O", 0.8671, 0.4455, 0.2963], ["O", 0.4592, 0.9266, 0.4609], ["Al", 0.1866, 0.3841, 0.5914], ["Dy", 0.8502, 0.8333, 0.2373], ["Al", 0.7378, 0.7308, 0.6738], ["O", 0.6057, 0.9685, 0.7069], ["O", 0.1675, 0.3896, 0.8711], ["O", 0.0169, 0.1051, 0.832], ["Dy", 0.4686, 0.0101, 0.6512], ["O", 0.107, 0.1097, 0.3773], ["O", 0.8721, 0.6504, 0.2279], ["O", 0.7187, 0.2701, 0.7143], ["O", 0.6467, 0.6998, 0.4958], ["O", 0.5723, 0.9381, 0.5665], ["O", 0.7632, 0.5836, 0.7696], ["O", 0.1747, 0.8845, 0.2504], ["O", 0.4122, 0.1823, 0.6372], ["Al", 0.6326, 0.2966, 0.522], ["Dy", 0.089, 0.4705, 0.489], ["Al", 0.7581, 0.1285, 0.7065], ["Dy", 0.1576, 0.5642, 0.8354], ["O", 0.1295, 0.9908, 0.7636], ["O", 0.2196, 0.2487, 0.5785], ["H", 0.7489, 0.0348, 0.246], ["H", 0.191, 0.9177, 0.2132], ["H", 0.3711, 0.8769, 0.2779], ["H", 0.6121, 0.1619, 0.212], ["H", 0.6758, 0.6122, 0.9013], ["H", 0.296, 0.8728, 0.8436], ["H", 0.1199, 0.3129, 0.8961], ["H", 0.3065, 0.3844, 0.8523]]}, "structure_after_r2scan": {"lattice_angstrom": [[10.97, 0.0, 0.0], [-5.485, 9.5, 0.0], [0.0, 0.0, 24.541]], "sites_fractional": [["W", 0.2137, 0.6704, 0.0519], ["S", 0.8815, 0.3404, 0.9875], ["S", 0.8785, 0.3355, 0.116], ["W", 0.3783, 0.0036, 0.052], ["S", 0.0461, 0.6709, 0.9885], ["S", 0.0484, 0.6704, 0.1167], ["W", 0.2122, 0.1701, 0.0528], ["S", 0.8791, 0.8369, 0.9891], ["S", 0.8808, 0.8394, 0.1165], ["W", 0.3797, 0.505, 0.0511], ["S", 0.0466, 0.1708, 0.9885], ["S", 0.0456, 0.1723, 0.1169], ["W", 0.5476, 0.8392, 0.0516], ["S", 0.2129, 0.5048, 0.9871], ["S", 0.2148, 0.5047, 0.1155], ["W", 0.5458, 0.3375, 0.0522], ["S", 0.2108, 0.0029, 0.989], ["S", 0.2134, 0.0045, 0.1169], ["W", 0.7126, 0.671, 0.0536], ["S", 0.3781, 0.336, 0.9885], ["S", 0.3794, 0.3386, 0.1161], ["W", 0.8787, 0.005, 0.0524], ["S", 0.5486, 0.6721, 0.988], ["S", 0.5436, 0.6714, 0.1159], ["W", 0.7133, 0.1717, 0.0501], ["S", 0.3794, 0.8377, 0.9879], ["S", 0.3804, 0.8376, 0.1162], ["W", 0.88, 0.5041, 0.0529], ["S", 0.5434, 0.1704, 0.9869], ["S", 0.5468, 0.1702, 0.1148], ["W", 0.0465, 0.8372, 0.0529], ["S", 0.7138, 0.5053, 0.9892], ["S", 0.7114, 0.5017, 0.1169], ["W", 0.0471, 0.339, 0.0519], ["S", 0.7141, 0.0044, 0.9869], ["S", 0.7125, 0.0072, 0.1153], ["O", 0.7886, 0.1106, 0.2743], ["O", 0.0235, 0.4149, 0.7626], ["O", 0.93, 0.4199, 0.4173], ["O", 0.755, 0.2656, 0.5], ["Dy", 0.0232, 0.0828, 0.4865], ["Al", 0.5953, 0.6816, 0.3627], ["O", 0.3723, 0.3937, 0.8482], ["O", 0.241, 0.1335, 0.4916], ["Al", 0.8256, 0.6468, 0.8244], ["O", 0.2539, 0.5605, 0.4224], ["Al", 0.9894, 0.4577, 0.3504], ["Dy", 0.3566, 0.3745, 0.508], ["Al", 0.0261, 0.2471, 0.7902], ["Dy", 0.4263, 0.2408, 0.8776], ["Dy", 0.0395, 0.2697, 0.2523], ["O", 0.7415, 0.1163, 0.3923], ["Dy", 0.4246, 0.816, 0.7581], ["O", 0.0151, 0.3273, 0.5579], ["Dy", 0.8851, 0.5032, 0.7336], ["O", 0.2838, 0.5236, 0.5455], ["O", 0.5854, 0.4097, 0.4824], ["O", 0.0428, 0.7177, 0.7154], ["Dy", 0.3418, 0.062, 0.4379], ["O", 0.1641, 0.2883, 0.7407], ["Dy", 0.2234, 0.3652, 0.3822], ["Dy", 0.2083, 0.0823, 0.3092], ["O", 0.5447, 0.7877, 0.3951], ["O", 0.1328, 0.9526, 0.6562], ["O", 0.0534, 0.6243, 0.5459], ["O", 0.4861, 0.4839, 0.5835], ["Al", 0.1722, 0.451, 0.7179], ["O", 0.8606, 0.14, 0.7573], ["O", 0.582, 0.7685, 0.7955], ["Dy", 0.5368, 0.7276, 0.2495], ["O", 0.9115, 0.8282, 0.8382], ["O", 0.1346, 0.3042, 0.4631], ["Dy", 0.0545, 0.6267, 0.253], ["Dy", 0.2387, 0.0622, 0.577], ["O", 0.9356, 0.5734, 0.8231], ["O", 0.2875, 0.7965, 0.8307], ["O", 0.8503, 0.9489, 0.4306], ["Dy", 0.869, 0.3633, 0.5974], ["O", 0.5356, 0.3647, 0.3155], ["O", 0.6011, 0.2047, 0.243], ["Dy", 0.5643, 0.413, 0.6462], ["O", 0.6615, 0.5564, 0.8613], ["O", 0.1765, 0.8236, 0.4489], ["O", 0.7831, 0.1421, 0.6352], ["O", 0.0918, 0.4687, 0.2188], ["O", 0.7121, 0.8606, 0.204], ["O", 0.5662, 0.228, 0.8267], ["O", 0.2929, 0.5831, 0.7649], ["O", 0.3623, 0.0255, 0.3496], ["O", 0.8644, 0.8617, 0.7146], ["Al", 0.0761, 0.9935, 0.8343], ["Al", 0.5429, 0.2175, 0.7573], ["Dy", 0.8001, 0.927, 0.7877], ["O", 0.0065, 0.49, 0.6616], ["O", 0.381, 0.3127, 0.4097], ["O", 0.4076, 0.0509, 0.7345], ["Dy", 0.5113, 0.5418, 0.7792], ["Dy", 0.5884, 0.108, 0.327], ["Al", 0.6915, 0.592, 0.4668], ["Dy", 0.3216, 0.7622, 0.3912], ["Al", 0.0451, 0.7508, 0.5003], ["O", 0.5403, 0.5253, 0.2302], ["O", 0.7867, 0.6305, 0.6382], ["O", 0.0043, 0.0422, 0.2721], ["Al", 0.4323, 0.4282, 0.2843], ["Al", 0.5536, 0.3802, 0.3894], ["O", 0.693, 0.8188, 0.6271], ["O", 0.8608, 0.6586, 0.4882], ["O", 0.0256, 0.3159, 0.3352], ["O", 0.5424, 0.6015, 0.6902], ["O", 0.2306, 0.0582, 0.872], ["O", 0.2435, 0.4707, 0.6524], ["O", 0.6684, 0.3492, 0.5876], ["O", 0.3447, 0.7766, 0.6693], ["O", 0.0367, 0.8877, 0.5383], ["O", 0.4627, 0.1262, 0.5223], ["O", 0.3055, 0.8965, 0.5794], ["Dy", 0.697, 0.439, 0.2503], ["Dy", 0.8856, 0.0488, 0.3536], ["Al", 0.0297, 0.8678, 0.7141], ["O", 0.6151, 0.26, 0.3985], ["O", 0.2561, 0.2967, 0.2805], ["O", 0.4765, 0.332, 0.7377], ["O", 0.4386, 0.5632, 0.3253], ["Al", 0.7319, 0.9841, 0.5981], ["Dy", 0.6541, 0.8979, 0.469], ["O", 0.1333, 0.6273, 0.3341], ["Dy", 0.4448, 0.6468, 0.6154], ["Al", 0.4401, 0.9546, 0.5309], ["O", 0.7157, 0.7842, 0.3095], ["O", 0.4583, 0.8673, 0.2914], ["Dy", 0.1359, 0.7173, 0.6338], ["Al", 0.7674, 0.2666, 0.4293], ["O", 0.8315, 0.9828, 0.5426], ["Dy", 0.2659, 0.1581, 0.711], ["O", 0.6486, 0.572, 0.3962], ["Dy", 0.8137, 0.7645, 0.5626], ["O", 0.8687, 0.4499, 0.2999], ["O", 0.4519, 0.92, 0.4623], ["Al", 0.1731, 0.38, 0.5914], ["Dy", 0.8705, 0.8329, 0.2413], ["Al", 0.7258, 0.7188, 0.681], ["O", 0.6052, 0.9754, 0.711], ["O", 0.0991, 0.3601, 0.8548], ["O", 0.9956, 0.0982, 0.8325], ["Dy", 0.4637, 0.0105, 0.6531], ["O", 0.1069, 0.1104, 0.3772], ["O", 0.87, 0.6382, 0.2242], ["O", 0.6978, 0.2714, 0.7146], ["O", 0.6378, 0.6988, 0.5002], ["O", 0.5651, 0.9332, 0.568], ["O", 0.7427, 0.6002, 0.7586], ["O", 0.1432, 0.8784, 0.2515], ["O", 0.4047, 0.1802, 0.6392], ["Al", 0.6177, 0.2921, 0.5219], ["Dy", 0.0992, 0.4812, 0.4885], ["Al", 0.7523, 0.1412, 0.707], ["Dy", 0.1293, 0.5687, 0.8282], ["O", 0.1206, 0.9904, 0.7656], ["O", 0.2048, 0.2432, 0.5785], ["H", 0.7576, 0.0326, 0.2486], ["H", 0.1789, 0.9158, 0.2155], ["H", 0.3797, 0.8772, 0.2792], ["H", 0.6528, 0.1683, 0.2237], ["H", 0.6447, 0.608, 0.8892], ["H", 0.2754, 0.8754, 0.8406], ["H", 0.0713, 0.2919, 0.8837], ["H", 0.2755, 0.374, 0.85]]}, "definitions": "The barrier for holes is the channel's valence edge less the insulator's, and that for electrons is the insulator's conduction edge less the channel's. By our own rule, the glass's valence edge passes over one filled level for every 20 anions, which in oxides usually puts it 0.2 to 0.7 eV under the highest, and with nitrogen can put it further. Its conduction edge passes over up to as many empty levels that are spread over fewer than ten atoms.", "run_times": ["r²SCAN and HSE06 on the channel in our DFT code, 2 runs (3 to 12 atoms): 22 to 28 s each on 16 vCPUs (AMD EPYC, Intel Xeon).", "melt, quench and vibrations of the glass with PET-MAD, 6 runs (105 atoms): 849 to 992 s each on 4 vCPUs (Intel Xeon).", "r²SCAN relaxation of the glass in our DFT code, 6 runs (105 atoms): 105 to 225 s each on 16 vCPUs (AMD EPYC).", "levels of the glass in our DFT code, once with HSE06 and twice with dielectric-dependent PBE0, 6 runs (105 atoms): 198 to 584 s each on 16 vCPUs (AMD EPYC, Intel Xeon).", "melt and quench of the film with PET-MAD, 16 runs (132 atoms): 910 to 2,129 s each on 4 vCPUs (AMD EPYC, Intel Xeon).", "relaxation of the sheet on the film with PET-MAD and D3, 16 runs (168 atoms): 279 to 630 s each on 4 vCPUs (AMD EPYC, Intel Xeon).", "r²SCAN+rVV10 relaxation of the stack in our DFT code, 16 runs (168 atoms): 64 to 217 s each on 16 vCPUs (AMD EPYC, Intel Xeon)."]}